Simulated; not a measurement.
{"formula": "CrPt3", "space_group": "Pm-3m", "property": "relaxed structure and ground state", "method": {"name": "PBE+D3", "program": "dft", "in_general": "The crystal is relaxed with density functional theory in a plane-wave PAW code, using PBE+D3, with spin. That is PBE, a GGA functional, with the D3(BJ) correction for dispersion forces. DFT starts from a learned potential's guess (PET-MAD or PET-OMat) where that lies near the starting structure, and from the starting structure too where the guess goes far. A few collinear magnetic orders are tried wherever a moment survives, and the relaxation keeps the starting symmetry unless such an order lowers it. All this is at 0 K, for perfectly ordered crystals, without zero-point energy, spin–orbit coupling or a Hubbard U."}, "structure": {"cell": {"a": 3.873}, "sites": [["Cr", "1a", 0, 0, 0], ["Pt", "3c", 0, 0.5, 0.5]], "relaxed_in": "PBE+D3", "starting_structure": "a measured one from the Crystallography Open Database", "before_relaxation": {"space_group": "Pm-3m", "cell": {"a": 3.873}, "sites": [["Cr", "1a", 0, 0, 0], ["Pt", "3c", 0, 0.5, 0.5]]}}, "values": {"volume_Å3_per_atom": 14.52, "density_g_per_cm3": 18.22, "formation_energy_eV_per_atom": -0.236, "band_gap_eV": 0.0, "magnetic_order": "ferromagnetic", "net_spin_moment_μB_per_formula_unit": 2.66, "largest_atomic_spin_moment_μB": 2.67}, "measured": ["Measured at an unlisted temperature: a = 3.873 Å (Bronger and Klemm, Zeitschrift für anorganische und allgemeine Chemie 319, 58, 1962; COD 1524103). The relaxed volume is the same."], "notes_on_the_results": {"notes": ["Relaxed CrPt₃: space group Pm-3m, 4 atoms in the primitive cell, 14.52 Å³ per atom, 18.22 g/cm³", "Neighbours: Cr has 12 Pt at 2.74 Å [cuboctahedron]. Pt has 4 Cr at 2.74 Å and 8 Pt at 2.74 Å [cuboctahedron]. The shortest Cr–Cr distance is 3.87 Å.", "Formation energy: −0.236 eV per atom, from antiferromagnetic bcc Cr (space group Im-3m) and fcc Pt (space group Fm-3m).", "Magnetism: ferromagnetic, with a net moment of 2.66 μB per formula unit (μ₀M = 0.534 T). The moments within atomic spheres, whose radii are about 0.4 of each atom's shortest bond and so grow with it, are Cr 2.67, Pt −0.04 μB.", "This is the lowest state found from six collinear starts. On the structure relaxed from parallel spins, rougher runs with fewer k-points give the states these energies in meV per Cr, by the share of Cr–Cr pairs that are opposed: parallel, 0; 1/6 at 3.87 Å, +38; all at 3.87 Å, +40; 1/3 at 3.87 Å, +149. With each relaxed and with the full k-points, the best other state of short period lies 65 meV per Cr higher. An order that turns over less often, as with two layers up and two down, or unevenly, as with one spin in four, lies closer to parallel spins, at +35 meV per Cr with the full k-points, but isn't counted as the best other state. The list leaves out further states, from +166 up.", "Band gap (PBE+D3): none, so it is a metal. The density of states at the Fermi level, averaged over about 0.1 eV, is 1.28 per eV per atom. Its spin polarisation is 57%, in favour of the majority spin."]}, "run_times": {"this_calculation": ["PBE+D3 single point, 11 runs: from 4 s (4 atoms, 128 k-points, spin-polarised) to 26 s (16 atoms, 256 k-points, spin-polarised, light settings) on 4 vCPUs (Intel Xeon), summing to 91 s.", "PBE+D3 single point (16 atoms, 864 k-points, spin-polarised): 46 s on 16 vCPUs (AMD EPYC).", "PBE+D3 relaxation, 3 runs (spin-polarised): from 7 s (4 atoms, 686 k-points, 5 steps) to 18 s (4 atoms, 3,456 k-points, 4 steps) on 4 vCPUs (Intel Xeon), summing to 35 s.", "PBE+D3 relaxation (16 atoms, 196 k-points, spin-polarised, 5 steps): 20 s on 16 vCPUs (AMD EPYC).", "PBE+D3 relaxation (8 atoms, 7×7×7 k-mesh, spin-polarised, 4 steps): 34 s on 16 vCPUs (Intel Xeon).", "PBE+D3 single point, 2 runs (8 atoms, 9×9×9 k-mesh, spin-polarised): 15 to 17 s each on 16 vCPUs (Intel Xeon).", "PBE+D3 single point with band energies (4 atoms, 3,456 k-points, bands at 140 k-points, spin-polarised): 12 s on 4 vCPUs (Intel Xeon).", "s-dftd3, D3 dispersion energies at several volumes (4 atoms): 1 s on 4 vCPUs (Intel Xeon).", "Together these used 44 vCPU-minutes."]}}